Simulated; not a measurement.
{"formula": "Ba2Cu2HfS5", "space_group": "C2/m", "property": "band gap under pressure", "method": {"name": "r²SCAN, from cells of slightly less and more volume with the shape and atoms relaxed, at 0 K", "program": "dft", "known_error": "In our tests of r²SCAN on nine mostly stiff crystals without moments, the gap's dE/d ln V was on average 1.0 eV from the measured one and its dE/dP 7 meV per GPa, though a soft crystal's error per GPa can be many times that."}, "notes": ["The slopes leave out spin–orbit coupling, which can change them.", "The remaining notes are on the crystal's structure and ground state.", "r²SCAN puts Cu's and Ag's filled d levels too high, so such a compound's gap is typically 0.6 to 1.1 eV too narrow, and can close."], "values": {"gap_slope_with_pressure_meV_per_GPa": -36.7, "gap_slope_with_log_volume_eV": 2.19, "least_direct_gap_slope_with_log_volume_eV": 1.69, "hydrostatic_bulk_modulus_GPa": 59.8}, "structure": {"cell": {"a": 13.672, "b": 3.939, "c": 9.189, "beta": 116.07}, "sites": [["Ba", "4i", 0.1782, 0, 0.702], ["Cu", "4i", 0.4488, 0, 0.7079], ["Hf", "2a", 0, 0, 0], ["S", "2d", 0, 0.5, 0.5], ["S", "4i", 0.1417, 0, 0.2961], ["S", "4i", 0.3918, 0, 0.0536]], "relaxed_in": "r²SCAN", "starting_structure": "a calculated one, made by putting other elements into a structure from the Materials Project or the Crystallography Open Database and relaxing it with the learned potential PET-OMat"}, "ground_state": {"method": "r²SCAN", "program": "dft", "energy_above_hull_meV_per_atom": 0, "band_gap_eV": 0.41, "band_gap_with_spin_orbit_eV": 0.41, "magnetic_order": "none"}, "notes_on_the_results": {"notes": ["With 2% less and more volume (steps of 0.02 in ln V), and the shape and atoms relaxed, the pressure changes by +1.25 and −1.14 GPa, which is a bulk modulus of 59.8 GPa. Each 1% of volume changes a by 0.31%, b by 0.28% and c by 0.39%, and the angles too.", "The r²SCAN gap changes by −44 meV when squeezed and by +44 meV when stretched, so dE/d ln V is 2.19 eV and dE/dP is −36.7 meV per GPa.", "The least direct gap changes by −34 meV when squeezed and by +34 meV when stretched, so its dE/d ln V is 1.69 eV and its dE/dP is −28.3 meV per GPa."]}, "run_times": {"this_property": ["r²SCAN relaxation in a fixed cell, 7 runs (10 atoms, 200 k-points): from 8 s (1 step) to 21 s (4 steps) on 16 vCPUs, summing to 1.9 min.", "r²SCAN single point with band energies, 3 runs (10 atoms, 108 k-points, bands at 61 k-points): 18 to 20 s each on 4 vCPUs (AMD EPYC), summing to 57 s.", "Together these used 34 vCPU-minutes."]}}